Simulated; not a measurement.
{"formula": "CsNa2CrS4", "space_group": "I-42m", "property": "refractive index and optical absorption", "method": {"name": "r²SCAN+rVV10 by independent particles, moved to HSE06's gap, without excitons, local fields, phonons or spin–orbit coupling", "program": "dft", "known_error": "We have no test on magnets, and in our tests on 54 other crystals with direct gaps over 1.2 eV, it missed the refractive index measured below the gap by 3% on average."}, "notes": ["HSE06 can open a false gap in a magnetic chalcogenide, pnictide or intermetallic compound of V, Cr, Fe, Co or Ni that is really a metal, or make a real gap far too wide: in one of our tests three times the measured one.", "The onsets share the error of HSE06's gap. In our tests on 44 magnetic insulators of 3d metals, HSE06 missed the measured gap, mostly an edge of absorption, by 0.7 eV on average, and was usually too wide.", "The remaining notes are on the crystal's structure and ground state.", "r²SCAN+rVV10 can choose the wrong magnetic order, or give one to a crystal that really has none."], "caution": "Some of these results are doubtful; see the notes after them.", "values": {"refractive_index_at_long_wavelengths": 2.16, "electronic_permittivity": 4.68, "refractive_index_at_589_nm": 2.43, "refractive_index_at_589_nm_by_polarisation": {"across c": 2.52, "along c": 2.24}, "birefringence_at_long_wavelengths": 0.099, "birefringence_at_589_nm": 0.285, "abbe_number": null, "onset_of_direct_absorption_at_1_per_μm_eV": 1.78, "onset_above_band_gap_eV": 0.26, "onset_of_direct_absorption_at_10_per_μm_eV": 2.49, "direct_absorption_at_589_nm_per_μm": 0, "efficiency_of_an_ideal_solar_cell_0.5_μm_thick_by_direct_absorption_percent": 14.4}, "structure": {"cell": {"a": 7.101, "c": 8.597}, "sites": [["Cs", "2a", 0, 0, 0], ["Na", "4d", 0, 0.5, 0.25], ["Cr", "2b", 0, 0, 0.5], ["S", "8i", 0.173, 0.173, 0.3579]], "relaxed_in": "r²SCAN+rVV10", "starting_structure": "a calculated one from the Alexandria database"}, "ground_state": {"method": "r²SCAN+rVV10", "program": "dft", "energy_above_hull_meV_per_atom": 146, "magnetic_order": "antiferromagnetic"}, "notes_on_the_results": {"notes": ["Every transition is moved up by 1.23 eV, which makes the least direct gap 1.64 eV, as in HSE06. The band gap in HSE06 is 1.52 eV, and without phonons nothing is absorbed between the two.", "The transition across r²SCAN+rVV10's least direct gap is forbidden or nearly so: its Kane energy 2|p|²/m is under 0.01 eV. The first transition at that point whose mean Kane energy is 1 eV or more lies 2.88 eV higher.", "The polarisations' onsets lie close together: their spread, from where one reaches 1 per μm to where all do, is 0.03 eV.", "Up to 9 eV, the mean ε₂, smoothed by 0.1 eV, has 9 peaks, of which the lowest in energy and the most prominent are 0.22 at 1.8 eV, 3.1 at 2.7 eV, 5.1 at 3.7 eV and 5.5 at 6.3 eV.", "The mean index rises by 0.4340 from 656 to 486 nm, for an Abbe number of 3.3, which doesn't count, since the crystal absorbs at or near those wavelengths.", "Sunlight (AM1.5G) offers 28.3 mA/cm² above the band gap of 1.52 eV, of which a film 500 nm thick on a mirror, with no reflection at its front, absorbs 13.0 by direct transitions. With only the radiative loss of a perfect absorber with that gap, a film's efficiency would be 14.4%. That is as uncertain as the absorption near the edge.", "The shift exceeds the gap that it corrects, so the strength of the absorption near the edge is uncertain. Where that absorption is strong, the index is uncertain too, even at long wavelengths. In a magnet one shift for all transitions is crude, and those within an ion's own shell, which colour many such crystals, are missing.", "The remaining notes are on the crystal's structure and ground state.", "Calculated moments can open a gap as narrow as this crystal's in one that is really a metal, as r²SCAN's do in TaSe₂, though a real gap may also be wider."]}, "run_times": {"this_property": ["HSE06 single point with band energies (16 atoms, 3×3×3 k-mesh, bands at 5 k-points, spin-polarised): 86 s on 16 vCPUs (Intel Xeon).", "r²SCAN+rVV10 single point with independent-particle optics (16 atoms, 216 k-points, 153 bands, k·p interpolation between the k-points, spin-polarised): 1.7 min on 16 vCPUs (Intel Xeon).", "r²SCAN+rVV10 single point with independent-particle optics (16 atoms, 216 k-points, 1 k-point for the optics, 31 empty bands, spin-polarised): 24 s on 16 vCPUs (AMD EPYC).", "Together these used 57 vCPU-minutes."]}}